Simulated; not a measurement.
{"formula": "Ge5Si11", "space_group": "P1", "property": "point defect", "of": {"defect": "As on Ge's site", "site": ["Ge", "1a", 0.0026, 0.8747, 0.3741]}, "method": {"name": "r²SCAN supercell at one k-point, searched from several starting structures in PBEsol, corrected for its size, and set against HSE06's band edges", "program": "VASP 6.6.1, with our DFT code for the band edges and the permittivity, and pydefect 0.10.1 for the correction", "known_error": "Twenty donors' levels were 0.15 eV from measured ones on average, but the seven deeper than 0.1 eV were 0.4 off and the worst 1.4; formation energies were 0.5 eV off for Schottky and Frenkel pairs, nearly all in halides, and a like calculation of neutral oxygen vacancies was 0.8 eV off."}, "notes": ["Only the nearest neighbours are listed, so longer bonds may be left out."], "caution": "Some of these results are doubtful; see the notes after them.", "values": {"host_band_gap_eV": 1.08, "stable_charges": [1, 0], "further_charges_may_be_stable": true, "transition_levels": [{"charges": "+1/0", "above_valence_band_eV": 1.05, "below_conduction_band_eV": 0.02, "kind": "shallow donor"}], "formation_energy_with_fermi_level_at_valence_band_top_eV": {"+1": -0.07, "0": 0.98}, "formation_energy_with_fermi_level_in_mid_gap_eV": 0.47, "growth_for_these_energies": {"favours_the_defect": "most", "chemical_potentials_from_elements_at_0_K_eV": {"As": -0.25, "Ge": 0.0}, "in_equilibrium_with": ["the phases into which the crystal would decompose, in its place", "elemental Si", "solid SiAs (structure by analogy)"]}}, "structure": {"cell": {"a": 6.746, "b": 10.303, "c": 10.304, "alpha": 81.78, "beta": 83.73, "gamma": 70.9}, "sites": [["Ge", "1a", 0, 0, 0], ["Ge", "1a", 0.0012, 0.2508, 0.2502], ["Ge", "1a", 0.0026, 0.8747, 0.3741], ["Ge", "1a", 0.3693, 0.6746, 0.7389], ["Ge", "1a", 0.3714, 0.4253, 0.4812], ["Ge", "1a", 0.3719, 0.0438, 0.6136], ["Ge", "1a", 0.4946, 0.4347, 0.6924], ["Ge", "1a", 0.5025, 0.1852, 0.4356], ["Ge", "1a", 0.8723, 0.7317, 0.5513], ["Ge", "1a", 0.8784, 0.3564, 0.674], ["Si", "1a", 0.0007, 0.6251, 0.1264], ["Si", "1a", 0.0001, 0.375, 0.8794], ["Si", "1a", 0.3711, 0.2931, 0.8656], ["Si", "1a", 0.3738, 0.547, 0.1103], ["Si", "1a", 0.3793, 0.17, 0.2312], ["Si", "1a", 0.3799, 0.7965, 0.3584], ["Si", "1a", 0.379, 0.9192, 0.9876], ["Si", "1a", 0.4967, 0.8105, 0.562], ["Si", "1a", 0.4994, 0.3132, 0.0637], ["Si", "1a", 0.4984, 0.0608, 0.8182], ["Si", "1a", 0.5018, 0.9369, 0.188], ["Si", "1a", 0.502, 0.5654, 0.3093], ["Si", "1a", 0.5016, 0.6868, 0.9424], ["Si", "1a", 0.8707, 0.2367, 0.0467], ["Si", "1a", 0.8692, 0.9836, 0.7971], ["Si", "1a", 0.8729, 0.8577, 0.1716], ["Si", "1a", 0.8732, 0.4874, 0.2966], ["Si", "1a", 0.874, 0.608, 0.9261], ["Si", "1a", 0.878, 0.1089, 0.4239], ["Si", "1a", 0.9922, 0.7503, 0.7564], ["Si", "1a", 0.9958, 0.4991, 0.4983], ["Si", "1a", 0.9956, 0.1209, 0.6269]], "relaxed_in": "r²SCAN", "starting_structure": "a calculated one from the Open Quantum Materials Database"}, "ground_state": {"method": "r²SCAN", "program": "our DFT code", "energy_above_hull_meV_per_atom": 7, "magnetic_order": "none"}, "notes_on_the_results": {"notes": ["Charges from +1 to −1 were calculated, in a supercell of 64 atoms whose images lie 10.3 Å apart. There, at one mean-value k-point, away from Γ, VASP relaxed ten defect structures with PBEsol, and then, with r²SCAN, the best at each charge that the defect held. A relaxation stops, often at its first step in the second functional, once it is predicted to gain under 4 meV more in the first or 8 meV in the second, and that gain is counted. One that runs out of steps may have up to 50 meV left. The size correction (after Kumagai and Oba) uses a static permittivity of 12.6 to 12.7 by axis. Of three sites it is on the one that is lowest at a charge of +1, by 0.01 and 0.02 eV in PBEsol. Its other charges were started only there, and on another site its levels may differ. Of the ten sites that Ge has, only three were calculated.", "Aligned by the mean electrostatic potential, HSE06's valence-band top lies 0.22 eV below r²SCAN's, and its conduction-band bottom 0.11 eV above r²SCAN's, whose gap is 0.75 eV with the supercell's settings. Unless it is said below, a deep level stays put while those edges move, so its depth changes by that edge's shift.", "The level (+1/0) is shallow: no deeper state of its electron was found by a search that began in PBEsol, and a hydrogen-like model with a calculated band mass of 0.28 free-electron masses binds it by roughly 0.024 eV.", "At a charge of +1, it has 3 Si at 2.42 Å and 1 Ge at 2.50 Å, where Ge had 3 Si at 2.40 Å and 1 Ge at 2.45 Å.", "These energies put the crystal 7 meV per atom above its competing phases of other formulas, which is within the functional's error, so it is taken as level with them, which narrows the chemical potentials' range or fixes them.", "At a charge of −1 the extra electrons spread widely from each of the search's usual starting structures that settled in PBEsol, whose conduction band lies too low. So four distorted starting structures were relaxed again at a k-point where that band lies 0.53 eV higher. None gave a settled structure with those electrons localised in the gap. A DX centre isn't ruled out.", "With the Fermi level less than 0.07 eV above the valence-band top its energy is below zero, so it would form until it had pushed the Fermi level back.", "The remaining notes are on the crystal's structure and ground state.", "At its size, the gap in r²SCAN is typically 20 to 40% too narrow, by our tests, and can be under half the real one."]}, "run_times": {"this_property": ["Our DFT code, r²SCAN single point (32 atoms, 18 k-points): 14 s on 16 vCPUs (AMD EPYC).", "Our DFT code, HSE06 single point with band energies (32 atoms, 16 k-points, bands at 7 k-points): 7.6 min on 32 vCPUs (AMD EPYC).", "Our DFT code, r²SCAN single point with band energies (32 atoms, 32 k-points, bands at 4 k-points): 20 s on 16 vCPUs (AMD EPYC).", "Our DFT code, r²SCAN DFPT Γ-point phonons, permittivity and Born charges with their ground state (32 atoms, 40 k-points, 105-point k-mesh for the density and further k-points of its own for the field's response): 24 min on 16 vCPUs (AMD EPYC).", "pydefect, finite-size charge corrections, 9 runs: 3 s each on 4 vCPUs (AMD EPYC), summing to 27 s.", "Its runs, timed or not, include those on the perfect crystal, and any on an element, but not those behind its hull of competing phases."]}}